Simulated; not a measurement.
{"formula": "CaCu2O4", "space_group": "I4_1/a", "property": "a calculation that gave no result", "of": {"calculation": "a search for hops corrected by DFT", "settings": {"ion": "Ca", "by": "interstitial", "directions": 1}}, "method": {"name": "a search for hops corrected by DFT, for the crystal as relaxed in r²SCAN", "program": "UPET 0.3.1, and the DFT code"}, "notes": ["The remaining notes are on the crystal's structure and ground state.", "In our tests on oxides and fluorides of Cu or Ag that is beyond divalent, the gap in r²SCAN was typically 45 to 65% narrower than HSE06's, which may itself be too wide."], "caution": "The crystal's structure or ground state is in some doubt; see the notes after the results.", "structure": {"origin_choice": 2, "cell": {"a": 5.706, "c": 9.391}, "sites": [["Ca", "4a", 0, 0.25, 0.125], ["Cu", "8d", 0, 0, 0.5], ["O", "16f", 0.1423, 0.0246, 0.3257]], "relaxed_in": "r²SCAN", "starting_structure": "a calculated one from the Materials Project"}, "ground_state": {"method": "r²SCAN", "program": "dft", "energy_above_hull_meV_per_atom": 0, "magnetic_order": "none"}, "notes_on_the_results": {"notes": ["No barrier is given for interstitial Ca, since one candidate hop's saddle wasn't reached or wasn't sought, and the learned potential's rough energy halfway along it, 0.24 eV in this supercell, leaves open that this hop gives a lower path, once 0.30 eV is allowed for that energy's error. The search ran in the learned potential PET-MAD, in a supercell of 56 atoms that repeats every 8.1 Å, with the crystal's lattice held. The interstitial is made by adding Ca²⁺, against a uniform background charge. As the potential relaxes it in this supercell, without DFT, the interstitial can rest in several forms. The lowest turned up only along one of the paths, and is at (0.35, 0.34, 0.70), with 6 O at 2.10 to 2.39 Å and 2 Cu at 2.52 Å (1 atom of Cu has moved 1.6 Å). Form A, which is 0.21 eV higher, is a pair of Ca atoms 2.63 Å apart that share one Ca site. Form B, which is 0.29 eV higher, is a pair of Ca atoms 2.51 Å apart that share one Ca site. Form C, which is 0.38 eV higher, is at (0.17, 0.36, 0.40), with 5 O at 2.11 to 2.30 Å, 3 Cu at 2.45 to 2.84 Å and 2 Ca at 2.66 to 3.01 Å. In r²SCAN, form A is the lowest, and form B is 0.08 eV higher, the form that turned up along a path is 0.23 eV higher and form C is 0.27 eV higher. Energies are counted from the interstitial's lowest form, and the potential's values, in the same supercell, are in brackets. Those values, all of the potential's other figures below and the lengths of the hops come from structures that the potential relaxed and DFT didn't. The potential's figures are counted from its own lowest form, which it puts 0.21 eV below the one that is lowest in r²SCAN. The interstitial's hops calculated in r²SCAN are one from form A to form A, in which 3 atoms move together, by 2.28, 1.27 and 1.27 Å, with its saddle at 0.45 eV (0.72); one from form B to form B, in which 3 atoms move together, by 1.84, 1.27 and 1.26 Å, at 0.46 eV (0.73). The potential's own energies, on structures that it relaxed and DFT didn't, give 0.72 eV in this supercell. Taken as they stand, DFT's give a path along a, or along a like direction in a separate row at 0.45 eV. That figure is at best an upper limit, and doesn't count as a value. In the supercell the potential has 0.72 eV for the saddle that limits its own easiest path, and on the same structures, with no atom moved, a second potential, PET-OMat, has 0.98 eV.", "The remaining notes are on the crystal's structure and ground state.", "Learned potentials relaxed some other structures of this formula and put them higher, and DFT didn't calculate them, so one may still be lower."]}, "run_times": {"this_calculation": ["The learned potential PET-MAD, relaxations and nudged elastic bands for an interstitial's hops, then single points of the smaller cell in PET-OMat (57 atoms, at least 19 paths, minima and saddles relaxed again with 225 atoms): 1.7 h on 16 vCPUs (AMD EPYC).", "The learned potential PET-MAD, finite-difference Hessian to precondition DFT's steps, 6 runs (57 atoms): 35 to 51 s each on 4 vCPUs (AMD EPYC), summing to 4.2 min.", "r²SCAN single point, 12 runs (57 atoms, 8 k-points, charged cell): 10 to 17 s each on 16 vCPUs (AMD EPYC), summing to 2.5 min.", "Together these used 29 vCPU-hours."]}}